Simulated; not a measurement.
{"formula": "NiAl", "space_group": "Pm-3m", "property": "dilute substitutional solute", "of": {"solute": "Rh"}, "method": {"name": "r²SCAN supercell, relaxed in a fixed cell and corrected for its strain", "program": "dft", "known_error": "In pure non-magnetic metals, plain r²SCAN missed 22 measured heats of solution by 0.13 eV on average and up to 0.5, 32 changes of volume by 0.6 Å³ and up to 3.8, with transition metals' the worst, and 18 bindings with a vacancy by 0.07 eV and up to 0.2, and all three heats at saturation were 0.3 to 0.7 eV too high; no compound was checked."}, "notes": ["One atom of Rh took the place of one of Ni or Al in a supercell of 64 atoms that repeats every 9.9 Å, and the atoms were relaxed in the fixed cell. Each of two unlike sites was calculated.", "No site between the atoms was calculated. Each relaxation kept its starting symmetry, so a lower form with less would have been missed. Zero-point motion and the entropy of vibrations are left out."], "caution": "The crystal's structure or ground state is in some doubt; see the notes after the results.", "structure": {"cell": {"a": 2.863}, "sites": [["Ni", "1a", 0, 0, 0], ["Al", "1b", 0.5, 0.5, 0.5]], "relaxed_in": "r²SCAN", "starting_structure": "a measured one from the Crystallography Open Database"}, "values": {"replaces": "Ni", "heat_of_solution_from_its_element_eV": -1.56, "chemical_potential_of_the_replaced_atom_for_that_heat_from_its_element_eV": -0.83, "heat_of_solution_at_saturation_eV": 0.25, "change_of_volume_Å3_per_solute_atom": 3.8, "strongest_binding_with_a_neighbouring_vacancy_that_is_not_rare_at_that_chemical_potential_eV": 0.03, "that_vacancy_is_of": "Ni"}, "ground_state": {"method": "r²SCAN", "program": "dft", "energy_above_hull_meV_per_atom": 0, "magnetic_order": "none"}, "notes_on_the_results": {"notes": ["Its heat of solution on Ni is −1.56 eV, counted from fcc Rh (space group Fm-3m), so dissolving it gives off heat. That is for the growth of the host that favours the solute most, with a chemical potential, counted from the element at 0 K, of −0.83 eV for Ni, in equilibrium with solid Ni₃Al₄ from the Materials Project. It would be 0.08 eV on Al, in the growth that favours each. So those differences aren't site preferences. In a growth in which the host is poorest in Ni, the Rh prefers the site of Ni to that of Al by 2.26 eV. In a growth in which the host is poorest in Al, the Rh prefers the site of Ni to that of Al by 1.02 eV. At saturation the heat on Ni is 0.25 eV, with chemical potentials, counted from the elements at 0 K, of −1.19 eV for Rh and −0.21 eV for Ni, in equilibrium with solid RhAl from the Materials Project. The higher that is, the less dissolves.", "Relaxing moves the nearest atoms: 8 Al by 0.04 Å outwards on average; 6 Ni by 0.01 Å inwards on average. By the cell's stress and the host's bulk modulus, each atom of Rh would swell the crystal by 3.8 Å³, or 33% of a mean atom's volume. The Rh has next to no moment.", "Its binding energy with a vacancy of Ni at 2.86 Å is 0.03 eV, so they attract. There the Rh, which is on Ni, moves 0.05 Å away from the empty site. With other neighbours it is 0.10 eV for Al at 2.48 Å. Each is counted from the solute and the vacancy in cells of their own, with every cell corrected for its strain. A lone vacancy takes 0.20 eV on Ni and 2.23 eV on Al, in the growth for which the heat of solution is given. A kind that takes over 0.3 eV more than the cheapest is rare, and its binding doesn't count.", "The remaining notes are on the crystal's structure and ground state.", "Learned potentials relaxed some other structures of this formula and put them higher, and DFT didn't calculate them, so one may still be lower."]}, "run_times": {"this_property": ["Choice of a supercell: 3 s on 16 vCPUs (Intel Xeon).", "r²SCAN single point, 3 runs (2 atoms, 6,912 k-points): 9 to 10 s each on 4 vCPUs (Intel Xeon), summing to 28 s.", "r²SCAN single point, 14 runs: from 21 s (64 atoms, 3×3×3 k-mesh, spin-polarised) to 2.6 min (63 atoms, 6×6×6 k-mesh) on 16 vCPUs, summing to 13 min.", "r²SCAN relaxation in a fixed cell, 12 runs (3×3×3 k-mesh): from 13 s to 66 s (both of those: 63 atoms, 4 steps) on 16 vCPUs, summing to 5.5 min.", "Together these used 4.9 vCPU-hours.", "Its runs, timed or not, include those on the perfect crystal, but not any shared ones behind its elements' energies and its competing phases."]}}